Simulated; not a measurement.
{"formula": "Y6ZnSi2S14", "space_group": "P3", "property": "relaxed structure and formation energy", "method": {"name": "r²SCAN", "program": "dft", "known_error": "On compounds other than oxides and halides in our tests, it missed measured formation enthalpies by 0.06 eV per atom and volumes by 1.6% on average. Its competing phases and elements may have used one too. Put on one zero, their energies agreed within 0.13 meV per atom in nine of ten, but about one magnetic run in fifty ended in another state."}, "notes": ["A learned potential took the relaxation's first steps, and DFT finished it. No distortion of lower symmetry was looked for, except any that an order of spins or orbitals brings, so the crystal may be unstable against one.", "The hull is built from a list of measured and predicted phases of these elements, in the same method. Most of those were relaxed by a learned potential and then loosely by DFT, which in a few left the potential's cell as it was.", "In our tests the cohesive energies of 22 transition metals missed by 0.4 eV per atom on average, and a compound carries its elements' errors in proportion.", "A label such as Y1 counts that element's sites, in the structure's order.", "Our list of phases has no other structure of this formula, so none was compared.", "The relaxed crystal is itself among the listed phases, one from the Materials Project.", "The gap in r²SCAN is typically 20 to 30% too narrow, by our tests."], "structure": {"cell": {"a": 9.836, "c": 5.692}, "sites": [["Y", "3d", 0.1312, 0.3576, 0], ["Y", "3d", 0.3572, 0.2266, 0.5037], ["Zn", "1a", 0, 0, 0.2734], ["Si", "1b", "1/3", "2/3", 0.4114], ["Si", "1c", "2/3", "1/3", 0.9192], ["S", "1b", "1/3", "2/3", 0.7804], ["S", "1c", "2/3", "1/3", 0.2875], ["S", "3d", 0.092, 0.2501, 0.5287], ["S", "3d", 0.1059, 0.5828, 0.2637], ["S", "3d", 0.2481, 0.1545, 0.0473], ["S", "3d", 0.5231, 0.1061, 0.7703]], "relaxed_in": "r²SCAN", "before_relaxation": {"source": "a calculated one from the Materials Project", "space_group": "P3", "cell": {"a": 9.936, "c": 5.634}, "sites": [["Y", "3d", 0.1228, 0.3556, 0], ["Y", "3d", 0.3555, 0.2327, 0.499], ["Zn", "1a", 0, 0, 0.2593], ["Si", "1b", "1/3", "2/3", 0.411], ["Si", "1c", "2/3", "1/3", 0.9144], ["S", "1b", "1/3", "2/3", 0.7853], ["S", "1c", "2/3", "1/3", 0.2879], ["S", "3d", 0.0852, 0.25, 0.506], ["S", "3d", 0.1081, 0.5879, 0.2597], ["S", "3d", 0.2496, 0.1618, 0.0258], ["S", "3d", 0.5201, 0.108, 0.7625]]}}, "values": {"formation_energy_eV_per_atom": -1.849, "energy_above_hull_meV_per_atom": 8, "cohesive_energy_eV_per_atom": 5.19, "band_gap_eV": 2.51, "gap_is_direct": false, "least_direct_gap_eV": 2.59, "density_g_per_cm3": 3.84, "volume_Å3_per_atom": 20.73, "magnetic_order": "none", "dimensions_of_bonding": 3, "is_polar": true, "nearest_neighbours_Å": {"Si–S": 2.1, "Zn–S": 2.49, "Y–S": 2.72}, "neighbours": {"Y1 and Y2": "8 S at 2.72 to 3.24 Å", "Zn": "6 S (3 at 2.49 and 3 at 2.60 Å) [ZnS₆ octahedron, angles 86 to 96°]", "Si1 and Si2": "4 S at 2.10 to 2.13 Å [SiS₄ tetrahedron, angles 105 to 113°]", "S1, S2, S4 and S6": "1 Si at 2.10 to 2.13 Å and 3 Y at 2.79 to 3.00 Å", "S3": "1 Zn at 2.60 Å and 4 Y at 2.74 to 3.15 Å", "S5": "1 Zn at 2.49 Å and 4 Y (1 at 2.72, 2 at 2.77 and 1 at 3.24 Å)"}, "shortest_distances_of_other_pairs_Å": {"Y–Zn": 3.35, "Y–Si": 3.55}, "lowest_mixture_of_other_formulas": [{"formula": "Y4Si3S12", "space_group": "P2_1/c", "share_of_atoms": 0.551, "formation_energy_eV_per_atom": -1.633, "structure_is_by_analogy": true}, {"formula": "Y2S3", "space_group": "Ia-3", "share_of_atoms": 0.362, "formation_energy_eV_per_atom": -2.408, "structure_is_by_analogy": true}, {"formula": "ZnS", "space_group": "F-43m", "share_of_atoms": 0.087, "formation_energy_eV_per_atom": -0.982, "structure_is_from": "the Materials Project"}], "energy_above_that_mixture_meV_per_atom": 8}, "measured": ["Measured on ZnY6Si2S14 (hexagonal, P63): density 3.902 g/cm³ (single crystal, calculated from X-ray cell)."], "notes_on_the_results": {"notes": ["Through its 8 S, each Y shares faces with 2 Y and 1 Zn, edges with 4 Y and 1 Si, and corners with 6 Y, 1 Zn and 2 Si. Through its 6 S, Zn shares faces with 6 Y, and corners with 6 Y. Through its 4 S, each Si shares edges with 3 Y, and corners with 6 Y.", "The formation energy is relative to hcp Y (ferromagnetic in r²SCAN, unlike the real metal; the moments lower that metal by about 40 meV per Y atom), hcp Zn, diamond Si and orthorhombic S₈.", "The Y₂S₃ in the mixture lies 9 meV per atom below a measured form, which is in space group P2_1/m (COD 4030479).", "No moments survive from a start with parallel spins.", "The band gap is indirect, from M to a point near k = (0.33, 0.33, 0.01). At their nearest, the two edges' k-points lie 0.21 Å⁻¹ apart. The least direct gap lies at a point near k = (0.39, 0.2, 0.01). Here k is in the reciprocal axes of the conventional cell."]}, "run_times": {"relaxation_and_ground_state": ["The learned potential PET-MAD, first guess at the structure, which DFT may not use (23 atoms): 18 s on 4 vCPUs (AMD EPYC).", "r²SCAN single point (23 atoms, 24 k-points, spin-polarised): 31 s on 4 vCPUs (AMD EPYC).", "r²SCAN single point (23 atoms, 112 k-points): 13 s on 16 vCPUs (AMD EPYC).", "r²SCAN relaxation (23 atoms, 24 k-points, 7 steps): 16 s on 16 vCPUs (AMD EPYC).", "r²SCAN single point with band energies, 3 runs (23 atoms, 24 k-points): from 15 s (bands at 26 k-points) to 17 s (bands at 31 k-points) on 16 vCPUs (AMD EPYC), summing to 48 s.", "Together these used 24 vCPU-minutes."]}}